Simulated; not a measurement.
{"material": "amorphous HfSiO₄ on SiGe", "family": "amorphous insulators on silicon, germanium and other cubic channels", "design": {"channel": "SiGe", "host": "Si", "guest": "Hf", "share": 0.5, "nitrogen": 0}, "what": "band alignment of amorphous HfSiO₄ and SiGe(001), as the mean of 10 stacks", "method": "A stack is periodic, with two abrupt interfaces on SiGe(001), and has no native oxide, interlayer, hydrogen or fixed charge. The insulator has just enough extra anions to take the electrons of the faces' cut bonds. The channel is an unstrained, ordered cell of eight atoms, and not a random alloy. The insulator was melted and quenched between the faces by the learned potential PET-MAD, with every mass set to 25 u, under restraints that keep the channel whole, its back bonds free of anions, the anions apart and the film unpolarised. Then r²SCAN relaxed it for up to about eight steps at one k-point, with the channel's inner planes held, and lined up the two sides by the potentials at their atoms. The insulator's edges are medians over 6 cells of the glass alone, which PET-MAD quenched and r²SCAN relaxed. They are from PBE0 with 1/ε∞ of exact exchange, in one snapshot of PET-MAD's zero-point and 300 K vibrations. The channel's edges are HSE06's at r²SCAN's lattice, with the valence edge raised as spin–orbit coupling raises r²SCAN's. The code is our DFT code, but for the channel's lattice and spin–orbit shift and the glass's ε∞, which are VASP's. The optical permittivity is from r²SCAN in VASP.", "check_against_measurements": {"summary": "This method failed its check, against internal photoemission from one group on 12 channels and photoemission from seven groups on silicon. Between channels, a change in the insulator's conduction edge over the channel's valence edge was 0.68 eV off (root mean square), where 0.5 was allowed and predicting no change gives 0.70. A change of insulator was 0.69 eV off for electrons, against 0.64, and 0.87 for holes, against 0.92. Without silica, both were about twice as far off as predicting no change. Against internal photoemission, the conduction edges of insulators other than silica lay 0.5 eV too low on silicon, on average, and 0.5 eV too high on germanium. Barriers for holes were 0.7 eV too high on average, and Al₂O₃'s and HfO₂'s on silicon 0.9 to 2.3 eV too high. Nine of the alloy channels weren't compared, SiGe among them. The channel's gap, which the barrier for electrons subtracts, is unchecked, as are the density, the permittivity and the bonds.", "properties": {}}, "caveats": ["The potential feels no long-range field, and it sets where the ions near the interface end up, and so the interface's dipole. Melting eight pairs again in r²SCAN moved their mean barriers by up to 0.7 eV, and the standard errors leave that out.", "A stack has a gap if r²SCAN gives it over 0.3 eV at its one k-point. The others are averaged in, and the mean is unsound if they are the majority.", "By our own rule, a cell is partly crystallised if its cations' strongest Bragg peak is over half a perfect crystal's. Glassy ones have 0.15 to 0.4 of it, and some lie between.", "The hybrid's gaps of these glasses can miss those of real films by about 2 eV either way. Silica's is 9.9 eV against a measured 8.9 (Afanas'ev and Stesmans, 2000)."], "percent_of_stacks_with_a_gap": 90.0, "channel_gap_ev": 0.881, "values": {"electron_barrier_ev": 2.623, "hole_barrier_ev": 4.057, "insulator_gap_ev": 7.56, "density_g_cm3": 5.17, "optical_permittivity": 2.932}, "standard_errors_of_sampling": {"electron_barrier_ev": 0.267, "hole_barrier_ev": 0.237, "insulator_gap_ev": 0.157, "density_g_cm3": 0.079, "optical_permittivity": 0.036}, "standard_deviation_between_stacks_ev": 0.727, "with_the_glass_edges_from": {"r2scan": {"electron_barrier_ev": 1.696, "hole_barrier_ev": 2.474}, "hse06": {"electron_barrier_ev": 2.063, "hole_barrier_ev": 3.236}, "dielectric_dependent_pbe0_at_rest": {"electron_barrier_ev": 2.719, "hole_barrier_ev": 4.197}}, "partly_crystallised_but_counted_with_the_rest": {"stacks": "0 of 10", "cells_of_the_glass": "0 of 6"}, "definitions": "The barrier for holes is the channel's valence edge less the insulator's, and that for electrons is the insulator's conduction edge less the channel's. By our own rule, the glass's valence edge passes over one filled level for every 20 anions, which in oxides usually puts it 0.2 to 0.7 eV under the highest, and with nitrogen can put it further. Its conduction edge passes over up to as many empty levels that are spread over fewer than ten atoms.", "run_times": ["r²SCAN and HSE06 on the channel's crystal in our DFT code (8 atoms): 40 s on 16 vCPUs (AMD EPYC).", "melt, quench and vibrations of the glass with PET-MAD, 6 runs (108 atoms): 848 to 2,033 s each on 4 vCPUs (AMD EPYC, Intel Xeon).", "r²SCAN relaxation of the glass in our DFT code, 6 runs (108 atoms): 125 to 521 s each on 16 vCPUs (AMD EPYC, Intel Xeon).", "levels of the glass in our DFT code, once with HSE06 and twice with dielectric-dependent PBE0, 6 runs (108 atoms): 339 to 556 s each on 16 vCPUs (AMD EPYC).", "melt and quench of the insulator on the channel with PET-MAD, 10 runs (230 atoms): 612 to 1,210 s each on 16 vCPUs (AMD EPYC, Intel Xeon).", "r²SCAN relaxation of the stack in our DFT code, 10 runs (230 atoms): 181 to 719 s each on 16 vCPUs (AMD EPYC, Intel Xeon)."]}